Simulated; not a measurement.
{"material": "amorphous Ge₂₉Sb₇Te₆₄", "nominal_atomic_percent": {"Ge": 29.0, "Sb": 7.0, "Te": 64.0}, "how_its_cells_were_made": "A learned potential (a NEP) cooled 6 melts of about 100 atoms (starting temperature 1200 K) at 0.7 to 6.3 K/ps, under 0.3 GPa, and another, PET-MAD, annealed them. VASP, in r²SCAN+rVV10 without spin, then relaxed each glass's atoms and volume at 0 K. The melts were cooled under a load, which was chosen to bring six trial glasses near their measured densities. So fast a quench leaves more disorder than a real glass has, and the composition may really crystallise or unmix.", "remarks": ["Some of these results are doubtful; see the notes after them."], "cell": "Number 1 of 5. One cell's values scatter about the glass's.", "atoms_in_the_cell": {"Ge": 29, "Sb": 6, "Te": 63}, "structure": {"method": "A learned potential's quench, last relaxed in r²SCAN+rVV10 by our DFT code.", "cubic_cell_side_angstrom": 14.927, "positions_angstrom": {"Ge": [[0.23, 12.76, 13.23], [4.88, 14.56, 4.87], [6.71, 2.75, 13.52], [12.12, 7.32, 6.34], [2.17, 3.54, 14.23], [6.74, 10.83, 0.71], [6.47, 14.41, 10.31], [4.97, 12.2, 7.41], [9.25, 13.47, 0.94], [8.85, 7.05, 13.79], [8.66, 12.22, 4.78], [13.16, 12.69, 9.25], [5.31, 13.59, 13.56], [2.16, 7.31, 13.97], [5.61, 5.0, 14.56], [12.23, 1.05, 1.53], [13.8, 7.19, 4.48], [5.44, 5.94, 7.06], [5.4, 2.73, 2.54], [6.41, 3.0, 4.74], [12.89, 3.7, 4.55], [9.36, 4.23, 1.4], [3.5, 1.44, 11.57], [3.42, 10.35, 13.79], [1.14, 13.36, 6.78], [9.94, 14.22, 9.18], [12.23, 7.95, 8.79], [13.35, 4.62, 8.85], [13.55, 11.48, 4.43]], "Sb": [[1.67, 9.72, 5.61], [4.79, 9.0, 9.47], [0.64, 3.25, 4.9], [0.0, 1.06, 8.54], [10.48, 9.9, 2.11], [13.14, 6.02, 12.74]], "Te": [[0.41, 5.86, 10.94], [10.07, 8.17, 5.03], [7.61, 6.0, 2.61], [4.13, 1.52, 14.1], [11.23, 5.94, 10.17], [7.77, 12.76, 8.8], [3.62, 0.85, 2.95], [11.47, 10.42, 9.76], [2.74, 10.72, 8.1], [5.59, 7.86, 5.33], [7.28, 0.58, 5.18], [12.42, 9.53, 12.32], [14.11, 10.29, 6.82], [9.24, 4.5, 13.54], [13.96, 13.99, 1.57], [3.95, 13.87, 10.78], [7.86, 10.06, 3.24], [6.64, 13.51, 1.27], [4.38, 3.76, 6.18], [10.86, 7.58, 0.41], [3.9, 4.68, 1.67], [1.06, 3.54, 7.69], [12.96, 11.57, 14.14], [0.6, 12.26, 10.76], [3.65, 5.38, 12.76], [8.81, 8.46, 11.55], [6.5, 1.59, 8.71], [14.93, 0.3, 14.1], [12.35, 5.65, 2.94], [7.65, 14.75, 12.56], [14.36, 0.34, 5.87], [3.55, 6.64, 8.69], [11.45, 13.56, 11.21], [14.09, 9.26, 2.92], [2.39, 12.51, 14.75], [14.84, 7.84, 9.01], [5.13, 3.23, 10.48], [3.54, 14.72, 7.11], [1.03, 2.26, 11.71], [0.1, 6.27, 0.15], [3.39, 8.69, 0.9], [13.52, 3.17, 0.68], [9.28, 11.16, 14.57], [12.46, 2.16, 9.66], [12.95, 3.12, 12.83], [11.63, 4.64, 6.68], [10.67, 13.08, 3.06], [6.56, 7.48, 0.01], [5.75, 10.96, 12.75], [1.23, 6.12, 4.73], [6.65, 9.44, 7.31], [11.16, 13.75, 6.97], [1.79, 9.13, 12.13], [10.42, 0.55, 14.61], [7.53, 2.07, 1.16], [7.79, 5.66, 8.19], [9.43, 1.9, 9.1], [5.1, 11.98, 4.73], [11.36, 1.64, 3.93], [10.49, 10.86, 6.32], [8.48, 4.51, 4.94], [1.39, 12.25, 4.3], [6.8, 6.79, 10.66]]}}, "density": {"method": "The volume that VASP's r²SCAN+rVV10 gave after the learned potential's quench.", "known_error": "It was about 4% under the measured density in 32 chalcogenide glasses and films.", "g_per_cm3": 5.43}, "thermal_conductivity": {"method": "Calculated by the harmonic theory of Allen and Feldman, in r²SCAN+rVV10 without spin, by our plane-wave PAW DFT code. That relaxed the cell's atoms again at its volume, to 0.003 eV/Å, and found its force constants by perturbation theory, at 300 eV and Γ. They were interpolated to 4×4×4 wavevectors, with the long-ranged forces of the Born charges. A mode's diffusivity sums its couplings to the others by the heat flux, and we gave that sum's delta function a Gaussian's standard deviation of 0.29 meV, which is four spacings of the lower half of the modes. The modes have Bose–Einstein statistics, and the structure is frozen at every temperature. Anharmonicity, the long free paths of sound waves, any electrons' heat and a film's interfaces are left out.", "known_error": "It usually reads low, and it failed its check on changes. For about 35 chalcogenide glasses and films at room temperature, it gave a median of about 0.75 of the measured value, and 0.6 to 1.15 for eight in ten. Most bulk selenides read about 0.7, as did Ge₂Sb₂Te₅, the best-measured film, while one laboratory's films and two Te-rich glasses mostly read high. It followed the changes among bulk Ge–Ga–Se glasses, but among like tellurides it did worse than assuming none. Other temperatures are unchecked, and many such glasses soften or crystallise below 600 K.", "cautions": ["Some of these results are doubtful; see the notes after them."], "at_300_k_w_per_m_k": 0.131, "along_x_y_and_z_at_300_k_w_per_m_k": [0.121, 0.15, 0.121], "by_temperature_w_per_m_k": {"100 K": 0.123, "150 K": 0.128, "200 K": 0.129, "250 K": 0.13, "300 K": 0.131, "400 K": 0.131, "500 K": 0.131, "600 K": 0.131}, "notes_on_the_results": {"cautions": ["In this cell, some interpolated modes away from Γ are imaginary, and are left out."]}}, "dielectric_response": {"method": "Perturbation theory in r²SCAN+rVV10 by our DFT code, on one shifted k-point, with the ions' part from the harmonic modes at Γ. One soft mode can dominate that part in a cell.", "known_error": "These weren't checked against measurements, and defect levels in a quenched cell's gap can inflate them. In 99 chalcogenide cells the electronic constant was a median 6% above that of a method in VASP, and the static one 9%. In this cell, the program warned that the k-points may be too few for this response.", "electronic_dielectric_constant": 15.6, "static_dielectric_constant": 35.4, "mean_born_charges_e": {"Ge": 2.19, "Sb": 2.82, "Te": -1.28}}, "notes_on_the_results": {"remarks": ["3 of the 6 melts showed Bragg peaks at first, and ended amorphous only when cooled again, faster.", "1 of the 6 melts ended with crystallites or stacked layers, and is left out."]}, "run_times": ["r²SCAN+rVV10 relaxation, perturbation theory with a field and Allen–Feldman sums in our DFT code (98 atoms): 1,133 s on 16 vCPUs (AMD EPYC)."]}